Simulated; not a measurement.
{"formula": "Cs2AgAu", "space_group": "Amm2", "property": "Mössbauer parameters", "of": {"nucleus": "197Au"}, "method": {"name": "r²SCAN", "program": "dft", "known_error": "Those of linear gold(I) were 11 to 38% too small, and those of square-planar gold(III) up to 1.9 mm/s off, most of all where the measured one is near zero."}, "notes": ["Spin–orbit coupling is left out, which can move the gradients at and beside Au. In our tests it moved some heavy elements' by next to nothing, and Bi's in Bi₂Se₃ by over half.", "Where the asymmetry is near 1, the signs and Vzz's axis say little.", "The line was fitted to shifts from −1.47 to +2.45 mm/s, so one outside that range may be further off."], "caution": "The crystal's structure or ground state is in some doubt; see the notes after the results.", "structure": {"cell": {"a": 5.026, "b": 5.206, "c": 12.849}, "sites": [["Cs", "2a", 0, 0, 0], ["Cs", "2b", 0.5, 0, 0.2857], ["Ag", "2a", 0, 0, 0.6926], ["Au", "2b", 0.5, 0, 0.5886]], "relaxed_in": "r²SCAN", "starting_structure": "a calculated one from the Alexandria database"}, "values": {"sites": {"Au": {"isomer_shift_mm_per_s": null, "quadrupole_splitting_mm_per_s": 2.45, "Vzz_1e21_V_per_m2": 20.2, "asymmetry": 0.95, "Vzz_axis": "along b"}}}, "ground_state": {"method": "r²SCAN", "program": "dft", "energy_above_hull_meV_per_atom": 24, "magnetic_order": "none"}, "notes_on_the_results": {"notes": ["The parameters are for atoms at rest. Velocities are for the γ ray of 77.3 keV. The splitting has the sign of eQVzz, for the ground level's tabulated quadrupole moment Q of +547 mb (Stone, IAEA, INDC(NDS)-0833, 2021).", "At Au the isomer shift comes out as +6.69 mm/s.", "By Löwdin's projections in the DFT code, Au's d orbitals hold 9.81 electrons, and dxy + dx²−y² − (dxz + dyz)/2 − dz² is 0.00, with z along the axis of Vzz. These counts move charge from anions to cations, so they compare only between sites with like neighbours, and to about 0.03 electron. A positive imbalance makes Vzz more positive, but uneven p orbitals, which aren't counted, often outweigh it.", "The isomer shift is against a source in Pt, from the density at the nucleus by a straight line that is fitted to the measured shifts of 12 sites. It misses those by nearly a fifth of their range, so the shift isn't given as a value.", "The remaining notes are on the crystal's structure and ground state.", "Learned potentials relaxed some other structures of this formula and put them higher, and DFT didn't calculate them, so one may still be lower.", "The ground state's bands, in r²SCAN, touch or overlap only slightly, and that functional can close a real gap."]}, "run_times": {"this_property": ["r²SCAN single point with electric field gradients (4 atoms, 6,318 k-points): 1.7 min on 16 vCPUs (Intel Xeon).", "r²SCAN single point with electric field gradients on a coarser k-mesh as a check (4 atoms, 2,304 k-points): 90 s on 4 vCPUs (Intel Xeon).", "r²SCAN single point (4 atoms, 216 k-points): 18 s on 4 vCPUs (Intel Xeon).", "Together these used 34 vCPU-minutes."]}}